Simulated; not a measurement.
{"film": "amorphous In–Ga–Zn oxide (In:Ga:Zn = 3:1:1)", "defect": "one H in an oxygen vacancy", "series": "Single H atoms in oxygen vacancies in amorphous In–Ga–Zn oxide (In:Ga:Zn = 3:1:1), from site to site", "method": "Plane-wave PAW DFT in our DFT code, at the one k-point (¼, ¼, ¼) and at the film's own fixed lattice. r²SCAN found the structures, with the middle of a smooth cutoff at 330 eV in the searches and then at 540 eV. HSE06, DD-PBE0 and HISS are single points at those structures, at 510 eV. DD-PBE0 has 1/ε∞ = 0.26 of exact exchange, by the film's calculated ε∞, and HISS is a double range-separated hybrid. An even number of electrons was relaxed without spin, and then tested for a lower magnetic state in r²SCAN, but in the hybrids only at saddles with a narrow gap. \"HSE06, relaxed\" is no single point, but has each structure converged again in HSE06. At each charge DFT relaxed starting structures about the site, and for a full shell that stayed there a learned potential proposed more. The lowest form at the site was taken, which needn't be the lowest in the cell. Where hops were searched, it then settled, step by step, into any lower minimum that it reaches with its electrons kept, either over less than 0.2 eV or, if that minimum is no hop away, by a way no higher than its lowest hop. Values are for the settled form unless they say otherwise. Only forms with the H on metal were searched, and a hydroxyl beside trapped electrons may lie lower. Further electrons count as the defect's if a metal within 4.2 Å of the H has a good share of them, so their trap may be a new bond beside it. Some starts at −1 moved metals or an O by 1 to 3 Å to make room for one, and how fast such a form arises is unknown. The learned potential followed up only the first round of those starts, and only where that gave a new or lower form. A formation energy has the Fermi level at the conduction edge, counts O from ½O₂ and H from ½H₂ at rest, and has Kumagai and Oba's correction for a charge's images. A level (q/q′) is the Fermi level at which those charges tie. Levels are counted from the same method's conduction edge in the perfect cell, with its atoms at rest, so a negative one is in the gap and a positive one in the band. That edge is at Γ, from a 2×2×2 mesh. Electrons that spread over more than a quarter of the atoms are the band's, and give no value. Atoms' shares and charges, lengths and harmonic wavenumbers are r²SCAN's. A free energy adds the ideal gas and three modes for each atom that comes or goes, and no other change in the film's vibrations or edges. To see whether the glass itself had relaxed, each full shell's form was undone, with any missing O put back in the best of up to 25 holes. A form one hop away wasn't, and may include such a gain. It's the end of one of the lowest few hops, and others may end lower. In, Ga and Zn count as bonded to O within 2.65, 2.35 and 2.5 Å, and to H within 2.45, 2.2 and 2.25. A bond to O is broken or made if it passes that by 0.15 Å on both sides. Coordinates are in Å from the O, the vacant site, the H or the middle of two H.", "film's_making": "The film is modelled by 8 cubic, periodic and stoichiometric cells of 168 atoms, with no surface and no hydrogen of their own. A learned potential cooled each from a melt, at 10 K/ps from 1,900 to 700 K, at no pressure. r²SCAN relaxed the cells to zero pressure, though a cube keeps a shear stress of about 1 GPa, and aged them: it put a vacancy (neutral, and +2) or a proton at each O, or a hydride beside each metal atom, relaxed, undid that and relaxed again, and kept any form that was over 0.04 eV lower with no O–O or metal–metal bond. A wider search can still find lower ones. A sputtered or ALD film isn't made so, and its structure may differ.", "known_errors": "At 34 sites r²SCAN's search was repeated with twice the effort and another seed. Of their 60 forms, 49 kept their energy within 0.05 eV. Seven came out lower, by up to 0.4 eV (about 30% of r²SCAN's gap), and four higher, by up to 0.75. Forms in five compositions were relaxed again in cells eight times as large, in r²SCAN at the lower cutoff and with no new search. Some bare vacancies then gave their electrons to the band, and fell by 0.4 to 1.5 eV (30% of r²SCAN's gap or more), so the small cell can hold forms that a film wouldn't. They were all three neutral ones whose filled level lay within 0.3 eV of the conduction edge, three of 13 from there to 0.7, and seven of nine at +1 within 0.6, but none of 13 deeper forms. With electrons kept at the defect, 39 levels moved by 0.05 eV (root mean square; 4% of that gap), and 81 formation energies by 0.06, but 20 others, in which more than five atoms move over 0.5 Å, by 0.18 (15%). At the same structures, 16 r²SCAN levels differed in VASP by 0.04 eV, and 40 formation energies by 0.07 (root mean squares; 3 and 5% of the gap). From each method's conduction edge, 29 levels lay on average 0.57 eV higher in r²SCAN than in the RPA with G₀W₀'s edge, and 0.40 higher in HSE06 (19 and 14% of G₀W₀'s gap). DD-PBE0's and HISS's differed from the RPA's by 2 and 5% of it (root mean squares), though their gaps are 17% wider. Those tests were made before starts that rearrange the film were added at −1. With about twice the starts, that form's energy then stayed within 0.05 eV at 11 of 16 sites, fell at two, by up to 0.7 eV (about half of r²SCAN's gap), and rose at three, by up to 0.5. In cells eight times as large, 20 forms with two electrons trapped beside one H were relaxed again too. Five of the nine whose filled level lay over r²SCAN's conduction edge or within 0.3 eV of it gave them to the band, but none of 11 deeper ones. With their electrons kept, their levels moved by 0.05 eV (root mean square; 3% of r²SCAN's gap). ", "lab_check": "We found no measured thermodynamic level or formation energy of this defect in an amorphous film, so those and their trends with composition are unchecked. In crystalline ZnO, r²SCAN makes H on an O site a shallow donor, as is observed. Five of hydrogen's harmonic wavenumbers in crystalline ZnO and In₂O₃ were 5.3% from measured ones in r²SCAN (root mean square, with the stretches' anharmonicity taken out), which just misses our bar of 5%. This defect's two were 8% low and 5% high. HSE06's gap of amorphous InGaZnO₄ is 21% under measured ones, and DD-PBE0's and HISS's are 8 to 9% over.", "cell": {"atoms": "In42 Ga14 Zn14 O98", "side_Å": 13.0, "film's_density_g/cm³": 6.27}, "site": "cell 3, site 118 (In2Zn2), an O that was chosen at random, apart from its cell's others, but its defect then led to a lower form of the cell, in which it needn't be a typical one", "that_O_in_the_perfect_film": {"its_metals_(and_how_many_O_each_has)": "Zn at 1.96 Å (5 O), In at 2.13 Å (5 O), In at 2.23 Å (6 O), Zn at 2.41 Å (5 O)", "Bader_charge_e": -1.29, "electron's_potential_energy_over_the_mean_at_O_eV": 0.55, "atoms_within_3.5_Å_xyz": "O 0.00 0.00 0.00; Zn 1.34 0.54 1.33; In -2.05 0.48 -0.29; In 1.31 -1.55 -0.93; Zn -0.68 -1.46 1.78; O -0.52 -2.63 0.07; O 0.82 -0.68 2.79; O -2.43 -0.42 1.80; O 2.61 -1.43 0.76; O 0.69 2.97 -0.43; O -1.94 2.20 1.03; O -2.49 -1.08 -1.58; O 0.05 -1.77 -2.66; Ga -1.35 -2.50 -1.59; O 0.91 2.27 2.22; Ga -0.31 3.11 1.17; O 3.10 1.29 0.75; O 2.93 -0.42 -1.79"}, "cell's_gap_eV": {"r²SCAN": 1.13, "HSE06": 2.2, "DD-PBE0": 2.99, "HISS": 3.1, "HSE06, relaxed": 2.29}, "calculated_static_permittivity_in_the_correction": 13.9, "charges": [{"charge": "+1", "starting_structures": "25", "hydrogen_is": "H on metal", "hydrogen": [{"nearest_O_Å": 2.809, "its_metals": "Zn at 1.86 Å (4 O), In at 1.97 Å (4 O)", "Bader_charge_e": -0.46}], "from_the_chosen_site_Å": 0.33, "film's_change": {"furthest_move": "In by 0.91 Å", "move_over_0.5_Å": "1 In", "bonds_broken": "1 In–O", "bonds_made": "1 In–O"}, "atoms_within_3.5_Å_xyz": "H 0.00 0.00 0.00; Zn 1.52 0.07 1.06; In -1.94 0.19 -0.30; Zn -0.59 -1.85 1.83; O -1.78 1.94 0.98; O -0.29 -2.82 0.08; O 0.87 2.67 -0.52; O -2.25 -0.71 1.76; O 1.10 1.84 2.06; O 0.98 -0.98 2.63; Ga -0.12 2.79 1.11; O -2.19 -1.31 -1.67; O 2.69 -1.68 0.44; Ga -1.04 -2.74 -1.59; In 2.08 -2.24 -1.55; O 0.34 -2.09 -2.71; Ga 0.50 2.48 -2.34; O 3.28 0.98 0.60", "H's_wavenumbers_cm⁻¹": [1110, 774, 678], "formation_energy_eV": {"r²SCAN": 2.49, "HSE06": 2.48, "DD-PBE0": 2.83, "HISS": 3.1, "HSE06, relaxed": 2.52}, "of_which_the_images'_correction_in_r²SCAN_eV": 0.1, "to_add_for_a_free_energy_eV": {"for its H, against 0.05 bar of H₂": {"100 °C": 0.27, "250 °C": 0.39}, "note": "Those two gases can't be in equilibrium together. In H₂, water sets a far lower potential for O, which wasn't calculated."}}, {"charge": "0", "starting_structures": "4, of which 4 gave electrons to the conduction band", "no_form": "r²SCAN found none here, and the hybrids weren't tried."}, {"charge": "−1", "starting_structures": "61, of which 57 gave electrons to the conduction band and 1 trapped their charge elsewhere in the film", "hydrogen_is": "H on metal", "hydrogen": [{"nearest_O_Å": 2.602, "its_metals": "Zn at 1.60 Å (4 O), Zn at 1.68 Å (2 O)", "Bader_charge_e": -0.45}], "trapped_electrons": {"of_the_highest_filled_level": "In with 4 O has 20% (and gains 0.71 e), Zn with 2 O has 14% (and gains 0.45 e)", "closest_of_those_metals": "In–Zn at 2.57 Å, against 4.42 in the perfect film"}, "from_the_chosen_site_Å": 0.82, "film's_change": {"furthest_move": "Zn by 2.44 Å", "move_over_0.5_Å": "2 Zn, 2 In and 4 O", "bonds_broken": "4 In–O and 4 Zn–O", "bonds_made": "4 In–O, 1 Ga–O and 1 Zn–O"}, "atoms_within_3.5_Å_xyz": "H 0.00 0.00 0.00; Zn 0.67 0.32 1.42; Zn -0.82 0.16 -1.46; O 1.84 -1.69 0.72; O 2.41 1.15 0.92; In 1.12 -2.22 -1.36; O 0.35 1.26 -2.57; O -0.71 -1.70 -2.29; O -1.29 -2.63 0.32; Zn -1.52 -1.60 2.02; O 0.05 -0.78 2.92; O -0.05 3.02 -0.25; O 2.39 -0.57 -1.78; O 0.19 2.10 2.28; In -3.09 0.34 -0.27; Ga 1.75 2.75 0.22; Ga -1.10 3.02 1.34", "H's_wavenumbers_cm⁻¹": [1904, 574, 427], "trapped_electrons'_Kohn–Sham_level_eV": {"r²SCAN": 0.25, "HSE06": -0.19, "DD-PBE0": -0.89, "HISS": -0.63, "HSE06, relaxed": -0.46}, "formation_energy_eV": {"r²SCAN": 5.05, "HSE06": 4.71, "DD-PBE0": 4.41, "HISS": 4.72, "HSE06, relaxed": 4.64}, "of_which_the_images'_correction_in_r²SCAN_eV": 0.02, "to_add_for_a_free_energy_eV": {"note": "Those two gases can't be in equilibrium together. In H₂, water sets a far lower potential for O, which wasn't calculated."}}], "level_(+1/−1)_from_the_conduction_edge_eV": {"r²SCAN": 1.28, "HSE06": 1.11, "DD-PBE0": 0.79, "HISS": 0.81, "HSE06, relaxed": 1.06}, "stable_charge_at_the_conduction_edge,_before_any_hop": {"r²SCAN": "+1", "HSE06": "+1", "DD-PBE0": "+1", "HISS": "+1", "HSE06, relaxed": "+1"}, "those_methods_agree_on_it": true, "formation_energy_of_this_site's_vacancy_with_no_H,_before_any_settling_elsewhere,_by_charge_eV": {"+2": {"r²SCAN": 2.61, "HSE06": 2.57, "DD-PBE0": 3.25, "HISS": 3.41, "HSE06, relaxed": 2.66}, "0": {"r²SCAN": 4.1, "HSE06": 3.9, "DD-PBE0": 3.95, "HISS": 4.42, "HSE06, relaxed": 3.89}}, "energy_of_filling_it_from_H₂,_for_each_H,_with_electrons_at_the_conduction_edge_eV": {"from charge 0 to +1": {"r²SCAN": -1.6, "HSE06": -1.42, "DD-PBE0": -1.12, "HISS": -1.33, "HSE06, relaxed": -1.37}, "from charge +2 to +1": {"r²SCAN": -0.12, "HSE06": -0.09, "DD-PBE0": -0.43, "HISS": -0.31, "HSE06, relaxed": -0.14}}, "notes": ["Adding this defect and undoing it lowered the cell by 0.47 eV in r²SCAN, so the search began again from the lower cell, in which the chosen O may have moved, and all values are counted from that.", "At charge −1, in r²SCAN and HSE06, the highest filled level lies over the conduction edge or within 0.3 eV of it, so in a larger cell the band may take its electrons.", "At charge −1, the film doesn't go back once the defect is undone, but in r²SCAN stays 0.45 eV over where it began."], "note_on_the_runs": "A run of rough relaxations has up to four, with the time of all and the steps of the longest.", "run_times": ["rough r²SCAN relaxations of a search, in our DFT code, 41 runs (168 atoms): 62 to 650 s each on 8 vCPUs (AMD EPYC, Intel Xeon).", "relaxations with a learned potential, and not DFT, 4 runs (168 atoms): 5 to 8 s each on one shared H100.", "rough r²SCAN relaxations of a search, in our DFT code, 59 runs (168 atoms): 86 to 4,593 s each on 4 vCPUs (AMD EPYC, Intel Xeon).", "r²SCAN relaxation and single point, in our DFT code, 6 runs (168 atoms): 211 to 258 s each on 8 vCPUs (AMD EPYC, Intel Xeon).", "single points in HSE06, DD-PBE0, HISS, with the search for lower states, in our DFT code, 2 runs (168 atoms): 47 to 60 s each on one H200.", "HSE06 relaxation and single point, in our DFT code, 2 runs (168 atoms): 22 to 24 s each on one H200.", "r²SCAN force constants by finite differences, in our DFT code, 3 runs (168 atoms): 216 to 283 s each on 8 vCPUs (AMD EPYC).", "single points in HSE06, DD-PBE0, HISS, with the search for lower states, in our DFT code (168 atoms): 64 s on one H100.", "HSE06 relaxation and single point, in our DFT code (168 atoms): 27 s on one H100.", "the molecule O₂ in each method, in our DFT code (2 atoms): 46 s on one H200.", "the molecule H₂ in each method, in our DFT code (2 atoms): 46 s on one H200.", "single points in r²SCAN, HSE06, DD-PBE0, HISS, with the search for lower states, in our DFT code (168 atoms): 118 s on one H200.", "single points in HSE06, with the search for lower states, in our DFT code (168 atoms): 35 s on one H200."]}